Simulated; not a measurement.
{"formula": "Tl2CeSbS4", "space_group": "Imma", "property": "band gap", "method": {"name": "HSE06, without phonons or spin–orbit coupling", "program": "dft", "known_error": "We have no test on such magnets, and in our tests on 44 magnetic insulators of 3d metals HSE06 missed the measured gap by 0.7 eV on average."}, "notes": ["Whether the gap is direct is judged in the zone of the magnetic cell, which is twice as large as the crystal's primitive cell and folds its bands.", "Spin–orbit coupling, which is left out, may narrow or close this gap.", "In our tests on 202 insulators with thallium, it took 0.15 eV off the gap in the median, and up to 1.0.", "HSE06 with spin–orbit coupling isn't set up here for magnets.", "The remaining notes are on the crystal's structure and ground state.", "r²SCAN leaves the 4f electron of trivalent Ce at the Fermi level, which can make an insulator a metal. A partly filled 4f shell has several states in r²SCAN, and a calculation can end in one that is up to 0.1 eV per atom above the lowest.", "r²SCAN+rVV10 can choose the wrong magnetic order, or give one to a crystal that really has none."], "caution": "The crystal's structure or ground state is in some doubt; see the notes after the results.", "values": {"band_gap_eV": 0.85, "gap_type": "direct", "least_direct_gap_eV": 0.85, "band_gap_with_spin_orbit_eV": null}, "structure": {"cell": {"a": 8.529, "b": 8.36, "c": 11.931}, "sites": [["Tl", "4a", 0, 0, 0], ["Tl", "4c", 0.25, 0.25, 0.25], ["Ce", "4d", 0.25, 0.25, 0.75], ["Sb", "4b", 0, 0, 0.5], ["S", "8h", 0, 0.0246, 0.7324], ["S", "8i", 0.2189, 0.25, 0.5112]], "relaxed_in": "r²SCAN+rVV10", "starting_structure": "a calculated one from the Alexandria database"}, "ground_state": {"method": "r²SCAN+rVV10", "program": "dft", "energy_above_hull_meV_per_atom": 49, "band_gap_eV": 0.1, "band_gap_with_spin_orbit_eV": 0.0, "magnetic_order": "antiferromagnetic", "kind_of_order_is_decided_in_this_method": false}, "notes_on_the_results": {"notes": ["The remaining notes are on the crystal's structure and ground state.", "The magnetic order is undecided, since the lowest states are too close to rank with confidence."]}, "run_times": {"this_property": ["HSE06 single point with band energies, 3 runs (32 atoms, 15 k-points, spin-polarised): from 33 min (bands at 5 k-points) to 81 min (bands at 9 k-points) on 32 vCPUs (Intel Xeon), summing to 2.5 h.", "PBEsol+U single point, 2 runs (32 atoms, 3 k-points, spin-polarised): 56 s to 2.1 min each on 4 vCPUs (Intel Xeon).", "PBEsol+U search for the lowest filling of the orbitals (32 atoms, 3 k-points, spin-polarised, light settings): 2.9 min on 4 vCPUs (Intel Xeon).", "Together these used 80 vCPU-hours."]}}